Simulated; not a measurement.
{"formula": "Ca2AuSi", "space_group": "P2_1/m", "property": "Mössbauer parameters", "of": {"nucleus": "197Au"}, "method": {"name": "r²SCAN", "program": "dft", "known_error": "Those of linear gold(I) were 11 to 38% too small, and those of square-planar gold(III) up to 1.9 mm/s off, most of all where the measured one is near zero."}, "notes": ["Spin–orbit coupling is left out, which can move the gradients at and beside Au. In our tests it moved some heavy elements' by next to nothing, and Bi's in Bi₂Se₃ by over half.", "Where the asymmetry is near 1, the signs and Vzz's axis say little.", "The line was fitted to shifts from −1.47 to +2.45 mm/s, so one outside that range may be further off."], "values": {"sites": {"Au": {"isomer_shift_mm_per_s": null, "quadrupole_splitting_mm_per_s": 5.39, "Vzz_1e21_V_per_m2": 44.8, "asymmetry": 0.93, "Vzz_axis": "at 89° to its shortest bond (to Si)"}}}, "structure": {"cell": {"a": 5.732, "b": 4.428, "c": 8.282, "beta": 108.17}, "sites": [["Ca", "2e", 0.2121, 0.25, 0.4223], ["Ca", "2e", 0.7188, 0.25, 0.9331], ["Au", "2e", 0.1669, 0.25, 0.7784], ["Si", "2e", 0.653, 0.25, 0.285]], "relaxed_in": "r²SCAN", "starting_structure": "a calculated one from the Alexandria database"}, "ground_state": {"method": "r²SCAN", "program": "dft", "energy_above_hull_meV_per_atom": 62, "magnetic_order": "none"}, "notes_on_the_results": {"notes": ["The parameters are for atoms at rest. Velocities are for the γ ray of 77.3 keV. The splitting has the sign of eQVzz, for the ground level's tabulated quadrupole moment Q of +547 mb (Stone, IAEA, INDC(NDS)-0833, 2021).", "At Au the isomer shift comes out as +5.64 mm/s.", "By Löwdin's projections in the DFT code, Au's d orbitals hold 9.62 electrons, and dxy + dx²−y² − (dxz + dyz)/2 − dz² is −0.06, with z along the axis of Vzz. These counts move charge from anions to cations, so they compare only between sites with like neighbours, and to about 0.03 electron. A positive imbalance makes Vzz more positive, but uneven p orbitals, which aren't counted, often outweigh it.", "The isomer shift is against a source in Pt, from the density at the nucleus by a straight line that is fitted to the measured shifts of 12 sites. It misses those by nearly a fifth of their range, so the shift isn't given as a value."]}, "run_times": {"this_property": ["r²SCAN single point with electric field gradients (8 atoms, 2,040 k-points): 54 s on 16 vCPUs (Intel Xeon).", "r²SCAN single point with electric field gradients on a coarser k-mesh as a check (8 atoms, 968 k-points): 68 s on 4 vCPUs (Intel Xeon).", "r²SCAN single point (8 atoms, 480 k-points): 9 s on 16 vCPUs (AMD EPYC).", "Together these used 21 vCPU-minutes."]}}